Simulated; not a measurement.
{"formula": "In5S5Cl", "space_group": "P2_1/m", "property": "electric field gradients and quadrupole couplings", "method": {"name": "r²SCAN", "program": "dft", "known_error": "In our tests on 74 crystals, 83 quadrupole couplings of various elements lay typically 10% from the measured ones, and within 25% four times in five, though small ones can be far off."}, "notes": ["The gradients are for atoms at rest. Vzz is the tensor's principal value of largest size. A coupling is the size of eQVzz/h, for the isotope's tabulated quadrupole moment Q (Stone, IAEA, INDC(NDS)-0833, 2021). A site's number counts its element's sites in the structure's order.", "Spin–orbit coupling is left out, which can move the gradients at and beside In. In our tests it moved some heavy elements' by next to nothing, and Bi's in Bi₂Se₃ by over half.", "The remaining notes are on the crystal's structure and ground state.", "The gap in r²SCAN is typically 20 to 30% too narrow, by our tests."], "caution": "Some of these results are doubtful; see the notes after them.", "structure": {"cell": {"a": 8.979, "b": 3.932, "c": 15.253, "beta": 93.8}, "sites": [["In", "2e", 0.0429, 0.25, 0.1445], ["In", "2e", 0.1365, 0.25, 0.5635], ["In", "2e", 0.3665, 0.25, 0.3428], ["In", "2e", 0.6569, 0.25, 0.9457], ["In", "2e", 0.7622, 0.25, 0.2089], ["S", "2e", 0.0344, 0.25, 0.4005], ["S", "2e", 0.1665, 0.25, 1.0008], ["S", "2e", 0.3175, 0.25, 0.6998], ["S", "2e", 0.5348, 0.25, 0.0991], ["S", "2e", 0.791, 0.25, 0.7977], ["Cl", "2e", 0.673, 0.25, 0.4925]], "relaxed_in": "r²SCAN", "starting_structure": "a measured one from the Crystallography Open Database"}, "values": {"sites": {"In1": {"Vzz_1e21_V_per_m2": -17.8, "asymmetry": 0.15, "isotope": "115In", "quadrupole_coupling_size_MHz": 333, "highest_NQR_line_MHz": 55.4}, "In2": {"Vzz_1e21_V_per_m2": -7.96, "asymmetry": 0.91, "isotope": "115In", "quadrupole_coupling_size_MHz": 149, "highest_NQR_line_MHz": 23.0}, "In3": {"Vzz_1e21_V_per_m2": -1.68, "asymmetry": 0.25, "isotope": "115In", "quadrupole_coupling_size_MHz": 31.4, "highest_NQR_line_MHz": 5.21}, "In4": {"Vzz_1e21_V_per_m2": 2.84, "asymmetry": 0.02, "isotope": "115In", "quadrupole_coupling_size_MHz": 53.1, "highest_NQR_line_MHz": 8.85}, "In5": {"Vzz_1e21_V_per_m2": -14.3, "asymmetry": 0.35, "isotope": "115In", "quadrupole_coupling_size_MHz": 267, "highest_NQR_line_MHz": 44.0}, "S1": {"Vzz_1e21_V_per_m2": -2.96, "asymmetry": 0.04, "isotope": "33S", "quadrupole_coupling_size_MHz": 4.97, "highest_NQR_line_MHz": 2.49}, "S2": {"Vzz_1e21_V_per_m2": -3.55, "asymmetry": 0.55, "isotope": "33S", "quadrupole_coupling_size_MHz": 5.96, "highest_NQR_line_MHz": 3.13}, "S3": {"Vzz_1e21_V_per_m2": -4.99, "asymmetry": 0.1, "isotope": "33S", "quadrupole_coupling_size_MHz": 8.38, "highest_NQR_line_MHz": 4.2}, "S4": {"Vzz_1e21_V_per_m2": 4.16, "asymmetry": 0.28, "isotope": "33S", "quadrupole_coupling_size_MHz": 6.98, "highest_NQR_line_MHz": 3.54}, "S5": {"Vzz_1e21_V_per_m2": -2.69, "asymmetry": 0.12, "isotope": "33S", "quadrupole_coupling_size_MHz": 4.52, "highest_NQR_line_MHz": 2.26}, "Cl": {"Vzz_1e21_V_per_m2": -6.42, "asymmetry": 0.49, "Vzz_axis": "at 80° to its shortest bond (to In)", "isotope": "35Cl", "quadrupole_coupling_size_MHz": 12.7, "highest_NQR_line_MHz": 6.59}}}, "ground_state": {"method": "r²SCAN", "program": "dft", "energy_above_hull_meV_per_atom": 7, "magnetic_order": "none"}, "notes_on_the_results": {"notes": ["By Löwdin's projections, Cl's p orbital along the axis of Vzz holds 1.88 electrons, and the two across it 1.77 each on average. These counts move charge from anions to cations, so they compare only between sites with like neighbours, and to about 0.03 electron. In our tests an imbalance of under 0.2 electron followed the gradient poorly.", "Where the asymmetry is near 1, Vzz's sign and axis say little."]}, "run_times": {"this_property": ["r²SCAN single point with electric field gradients (22 atoms, 80 k-points): 14 s on 16 vCPUs (AMD EPYC).", "r²SCAN single point (22 atoms, 80 k-points): 18 s on 16 vCPUs (AMD EPYC).", "Together these used 8.5 vCPU-minutes."]}}